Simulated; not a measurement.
{"material": "amorphous As₄₄Ge₂₂Se₃₄", "nominal_atomic_percent": {"As": 44.0, "Ge": 22.0, "Se": 34.0}, "how_its_cells_were_made": "A learned potential (a NEP) cooled 6 melts of about 100 atoms (starting temperature 1200 K) at 0.7 K/ps, under 0.3 GPa, and another, PET-MAD, annealed them. VASP, in r²SCAN+rVV10 without spin, then relaxed each glass's atoms and volume at 0 K. The melts were cooled under a load, which was chosen to bring six trial glasses near their measured densities. So fast a quench leaves more disorder than a real glass has, and the composition may really crystallise or unmix.", "cell": "Number 3 of 6. One cell's values scatter about the glass's.", "atoms_in_the_cell": {"As": 44, "Ge": 22, "Se": 34}, "structure": {"method": "A learned potential's quench, last relaxed in r²SCAN+rVV10 by our DFT code.", "cubic_cell_side_angstrom": 13.82, "positions_angstrom": {"As": [[13.31, 4.77, 10.59], [5.05, 5.31, 11.73], [6.52, 6.81, 8.66], [9.66, 4.12, 12.07], [3.55, 8.27, 3.46], [1.6, 9.99, 7.16], [9.06, 1.56, 9.96], [10.02, 10.6, 10.97], [4.83, 7.36, 10.38], [12.37, 13.0, 5.8], [12.98, 1.76, 8.43], [3.57, 12.95, 6.55], [11.93, 9.12, 11.64], [4.9, 3.9, 7.88], [10.94, 3.65, 0.38], [12.02, 5.95, 5.29], [9.66, 4.69, 2.31], [11.18, 12.56, 10.04], [9.37, 13.36, 8.54], [11.95, 5.92, 0.11], [7.87, 11.94, 2.0], [8.7, 7.77, 11.79], [0.5, 2.33, 6.37], [12.44, 13.51, 1.55], [1.8, 0.57, 13.76], [1.78, 11.74, 5.35], [11.33, 11.96, 13.78], [4.65, 7.72, 5.66], [13.42, 0.97, 4.48], [11.98, 4.55, 3.23], [1.38, 4.49, 3.62], [11.32, 5.93, 11.53], [0.99, 12.75, 1.61], [3.23, 1.47, 1.6], [0.67, 5.9, 5.59], [13.15, 10.67, 8.11], [8.84, 6.95, 9.51], [10.42, 0.38, 11.76], [12.5, 9.76, 0.13], [7.08, 12.34, 12.2], [11.51, 7.94, 3.86], [0.41, 6.67, 9.17], [9.81, 6.79, 0.99], [8.19, 5.77, 13.16]], "Ge": [[11.43, 2.4, 4.3], [4.42, 10.75, 0.48], [4.69, 9.55, 8.57], [13.11, 1.86, 0.34], [2.87, 4.52, 11.04], [6.5, 4.47, 9.8], [13.79, 10.12, 10.45], [0.8, 10.97, 13.75], [9.09, 13.25, 3.69], [5.4, 0.72, 0.36], [9.48, 8.54, 5.29], [3.86, 1.92, 8.91], [1.22, 7.66, 3.95], [11.1, 0.68, 7.26], [6.16, 1.49, 5.08], [6.74, 7.14, 4.38], [4.96, 4.24, 2.78], [3.62, 10.55, 4.26], [2.13, 0.82, 7.51], [6.95, 0.7, 10.91], [9.84, 9.16, 8.9], [6.45, 8.74, 11.57]], "Se": [[6.29, 9.37, 0.1], [2.41, 5.36, 8.83], [8.86, 10.15, 6.97], [0.99, 5.02, 12.44], [4.45, 12.02, 2.51], [6.51, 10.62, 10.03], [10.27, 2.72, 6.33], [3.9, 0.87, 4.8], [5.36, 0.07, 9.23], [7.88, 9.06, 3.54], [3.56, 3.74, 0.89], [2.64, 2.18, 10.92], [9.85, 1.45, 2.74], [12.0, 8.47, 8.08], [8.58, 6.3, 5.69], [12.46, 1.65, 11.78], [2.9, 11.2, 8.81], [6.27, 6.14, 2.25], [6.12, 2.31, 12.48], [0.89, 11.97, 11.63], [2.56, 9.34, 0.16], [7.83, 13.76, 0.39], [1.43, 8.24, 10.67], [13.41, 9.42, 4.09], [9.74, 10.67, 1.25], [7.58, 13.44, 5.53], [5.35, 10.08, 5.94], [6.64, 2.54, 2.97], [4.59, 12.6, 12.66], [10.88, 11.84, 4.31], [0.49, 13.61, 8.9], [1.12, 6.28, 2.01], [6.83, 2.83, 6.93], [3.61, 4.72, 4.69]]}}, "density": {"method": "The volume that VASP's r²SCAN+rVV10 gave after the learned potential's quench.", "known_error": "It was about 4% under the measured density in 32 chalcogenide glasses and films.", "g_per_cm3": 4.77}, "thermal_conductivity": {"method": "Calculated by the harmonic theory of Allen and Feldman, in r²SCAN+rVV10 without spin, by our plane-wave PAW DFT code. That relaxed the cell's atoms again at its volume, to 0.003 eV/Å, and found its force constants by perturbation theory, at 300 eV and Γ. They were interpolated to 4×4×4 wavevectors, with the long-ranged forces of the Born charges. A mode's diffusivity sums its couplings to the others by the heat flux, and we gave that sum's delta function a Gaussian's standard deviation of 0.45 meV, which is four spacings of the lower half of the modes. The modes have Bose–Einstein statistics, and the structure is frozen at every temperature. Anharmonicity, the long free paths of sound waves, any electrons' heat and a film's interfaces are left out.", "known_error": "It usually reads low, and it failed its check on changes. For about 35 chalcogenide glasses and films at room temperature, it gave a median of about 0.75 of the measured value, and 0.6 to 1.15 for eight in ten. Most bulk selenides read about 0.7, as did Ge₂Sb₂Te₅, the best-measured film, while one laboratory's films and two Te-rich glasses mostly read high. It followed the changes among bulk Ge–Ga–Se glasses, but among like tellurides it did worse than assuming none. Other temperatures are unchecked, and many such glasses soften or crystallise below 600 K.", "at_300_k_w_per_m_k": 0.194, "along_x_y_and_z_at_300_k_w_per_m_k": [0.232, 0.17, 0.179], "by_temperature_w_per_m_k": {"100 K": 0.172, "150 K": 0.184, "200 K": 0.19, "250 K": 0.192, "300 K": 0.194, "400 K": 0.196, "500 K": 0.196, "600 K": 0.197}}, "dielectric_response": {"method": "Perturbation theory in r²SCAN+rVV10 by our DFT code, on one shifted k-point, with the ions' part from the harmonic modes at Γ. One soft mode can dominate that part in a cell.", "known_error": "These weren't checked against measurements, and defect levels in a quenched cell's gap can inflate them. In 99 chalcogenide cells the electronic constant was a median 6% above that of a method in VASP, and the static one 9%. In this cell, the program warned that the k-points may be too few for this response.", "electronic_dielectric_constant": 11.5, "static_dielectric_constant": 18.5, "mean_born_charges_e": {"As": 0.16, "Ge": 2.25, "Se": -1.66}}, "run_times": ["r²SCAN+rVV10 relaxation, perturbation theory with a field and Allen–Feldman sums in our DFT code (100 atoms): 959 s on 16 vCPUs (AMD EPYC)."]}